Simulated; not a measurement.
{"formula": "SrPuF5", "space_group": "C2/c", "property": "refractive index and optical absorption", "method": {"name": "r²SCAN by independent particles, moved to HSE06's gap, without excitons, local fields, phonons or spin–orbit coupling", "program": "dft", "known_error": "We have no test on magnets, and in our tests on 54 other crystals with direct gaps over 1.2 eV, it missed the refractive index measured below the gap by 3% on average."}, "notes": ["Spin–orbit coupling, which is left out, splits a partly filled f shell, and may change the gap and this spectrum markedly.", "The onsets share the error of HSE06's gap. We have no test on such magnets, and in our tests on four magnetic dioxides of actinides HSE06 missed the measured gap by 0.3 eV on average.", "Coordinates of k are in the reciprocal axes of the conventional cell.", "The remaining notes are on the crystal's structure and ground state.", "A partly filled 5f shell has several states in r²SCAN, and a calculation can end in one that is up to 0.1 eV per atom above the lowest, with another gap and another ranking of the magnetic orders.", "r²SCAN puts the filled 5f levels of plutonium too high and the empty ones too low, so the real gap may be much wider than r²SCAN's, as it was by 1.5 to 2 eV in our tests of three dioxides.", "r²SCAN can choose the wrong magnetic order, or give one to a crystal that really has none."], "caution": "Some of these results are doubtful; see the notes after them.", "structure": {"cell": {"a": 4.361, "b": 16.128, "c": 5.84, "beta": 92.18}, "sites": [["Sr", "4e", 0, 0.1807, 0.25], ["Pu", "4e", 0, 0.423, 0.25], ["F", "4e", 0, 0.8672, 0.25], ["F", "8f", 0.0101, 0.3074, 0.9957], ["F", "8f", 0.2428, 0.4566, 0.609]], "relaxed_in": "r²SCAN", "starting_structure": "a calculated one, made by putting other elements into a structure from the Materials Project or the Crystallography Open Database and relaxing it with the learned potential PET-OMat"}, "values": {"refractive_index_at_long_wavelengths": 1.57, "electronic_permittivity": 2.46, "refractive_index_at_589_nm": 1.58, "refractive_index_at_589_nm_by_polarisation": {"along b": 1.57, "at 27° from c": 1.58, "at 29° from a": 1.59}, "birefringence_at_long_wavelengths": 0.008, "birefringence_at_589_nm": 0.011, "abbe_number": 57, "onset_of_direct_absorption_at_1_per_μm_eV": 3.43, "onset_above_band_gap_eV": 0.01, "onset_of_direct_absorption_at_10_per_μm_eV": 6.24, "direct_absorption_at_589_nm_per_μm": 0, "efficiency_of_an_ideal_solar_cell_0.5_μm_thick_by_direct_absorption_percent": 0.9}, "ground_state": {"method": "r²SCAN", "program": "dft", "energy_above_hull_meV_per_atom": 61, "magnetic_order": "antiferromagnetic"}, "notes_on_the_results": {"notes": ["Every transition is moved up by 2.78 eV, which makes the least direct gap 3.43 eV, as in HSE06. That is also its band gap, to within 0.02 eV.", "The transition across r²SCAN's least direct gap, at the zone-boundary point k = (0, 1, 0.5), is forbidden or nearly so: its Kane energy 2|p|²/m is under 0.01 eV. No transition at that point up to 3.0 eV higher has a mean Kane energy of 1 eV.", "Some polarisation reaches 1 per μm at 3.43 eV, and each has done so by 5.07 eV. But they don't all reach it at once until 6.10 eV.", "Up to 10 eV, the mean ε₂, smoothed by 0.1 eV, has peaks of 0.17 at 5.3 eV, 0.50 at 6.3 eV and 0.86 at 9.4 eV.", "The shift exceeds the gap that it corrects, so the strength of the absorption near the edge is uncertain. Where that absorption is strong, the index is uncertain too, even at long wavelengths. In a magnet one shift for all transitions is crude, and those within an ion's own shell, which colour many such crystals, are missing. With Pu, spin–orbit coupling could lower the edge by anything from almost nothing to about 1.2 eV, and no value from this spectrum is corrected for that. If p, d or f levels of Pu form a band edge, spin–orbit coupling mixes them, which can brighten a weak or forbidden transition, though not one that parity forbids, and can shrink the spread between polarisations. r²SCAN misplaces the f levels of Pu, so the transitions from or to them are unreliable.", "The remaining notes are on the crystal's structure and ground state.", "The ground state's moments on plutonium are the spins alone, without the orbital moments that spin–orbit coupling brings. The real moments on plutonium, and their order, may be quite different, or they may vanish.", "Against the structure on which the magnetic orders were first compared, the lowest one's relaxation shifts atoms by up to 0.07 Å."]}, "run_times": {"this_property": ["HSE06 single point with band energies, 2 runs (14 atoms, 36 k-points, bands at 3 k-points, spin-polarised): 3.1 to 7.8 min each on 16 vCPUs (Intel Xeon).", "PBEsol+U single point, 2 runs (14 atoms, 15 k-points, spin-polarised): 21 s to 2.4 min each on 4 vCPUs (Intel Xeon).", "PBEsol+U search for the lowest filling of the orbitals (14 atoms, 15 k-points, spin-polarised, light settings): 3.7 min on 4 vCPUs (Intel Xeon).", "r²SCAN single point with independent-particle optics, 2 runs (14 atoms, 216 k-points, spin-polarised): 4.5 min (1 k-point for the optics, 53 empty bands) and 20 min (78 empty bands, k·p interpolation between the k-points) on 16 vCPUs (Intel Xeon).", "Together these used 9.9 vCPU-hours."]}}